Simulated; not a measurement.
{"formula": "In7AlP8", "space_group": "F-43m", "property": "barrier to an ion's migration", "of": {"ion": "P", "charge": -3, "mechanism": "vacancy", "path": "the easiest"}, "method": {"name": "r²SCAN+rVV10 in a supercell, on paths from nudged elastic bands in the learned potential PET-MAD", "program": "The DFT code, with UPET 0.3.1 and ASE 3.30 for the paths", "known_error": "Ions with a charge of over 2, whose supercells err more, weren't tested against measurements, but plain r²SCAN missed 15 measured barriers of other vacancies by 0.12 eV on average."}, "notes": ["The remaining notes are on the crystal's structure and ground state.", "The gap in r²SCAN+rVV10 is typically 20 to 30% too narrow, by our tests."], "values": {"barrier_eV": null}, "structure": {"cell": {"a": 11.663}, "sites": [["In", "4a", 0, 0, 0], ["In", "24g", 0.0006, 0.25, 0.25], ["Al", "4b", 0.5, 0.5, 0.5], ["P", "16e", 0.3806, 0.3806, 0.3806], ["P", "16e", 0.875, 0.875, 0.875]], "relaxed_in": "r²SCAN+rVV10", "starting_structure": "an ordered model of a disordered alloy, made by putting other elements into a structure from the Materials Project or the Crystallography Open Database and relaxing it with the learned potential PET-OMat"}, "ground_state": {"method": "r²SCAN+rVV10", "program": "dft", "energy_above_hull_meV_per_atom": 9, "magnetic_order": "none"}, "notes_on_the_results": {"notes": ["No barrier is given, since with the charge of P as a simple ion, the vacancy's supercell has no gap left, so either that isn't its charge or the supercell is too small.", "The search ran in the learned potential PET-MAD, in a supercell of 64 atoms that repeats every 11.7 Å, with the crystal's lattice held. The vacancy is made by removing P³⁻, against a uniform background charge. A real vacancy may take a lower charge than that.", "As the potential relaxes it in this supercell, without DFT, the vacancy is lowest at P2. It is 0.49 eV higher at P1.", "Energies are counted from the vacancy's lowest form, and the potential's values, in the same supercell, are in brackets. Those come from structures that the potential relaxed and DFT didn't. The vacancy's hops calculated in r²SCAN+rVV10 are one from P2 to P2, of 4.12 Å along ⟨110⟩, with its saddle at 0.43 eV (2.44); another from P2 to P2, of 4.12 Å along ⟨110⟩, at 1.03 eV (2.37).", "DFT's steps broke off before they had settled the saddle at 0.43 eV and the saddle at 1.03 eV, so each of those energies is only the last step's, and is no result. The potential's own energies, on structures that it relaxed and DFT didn't, give 2.44 eV in this supercell. DFT has no energy for the saddle that limits the path, and each figure that it has comes from a run that broke down, so it is no result.", "In the supercell the potential has 2.44 eV for the saddle that limits its own easiest path, and on the same structures, with no atom moved, a second potential, PET-OMat, has 2.03 eV."]}, "run_times": {"this_property": ["The learned potential PET-MAD, relaxations and nudged elastic bands for a vacancy's hops (63 atoms, at least 5 paths, minima and saddles relaxed again with 255 atoms): 6.0 min on 16 vCPUs (Intel Xeon).", "The learned potential PET-MAD, finite-difference Hessian to precondition DFT's steps, 3 runs (63 atoms): 49 to 52 s each on 4 vCPUs (AMD EPYC), summing to 2.5 min.", "r²SCAN+rVV10 single point, 24 runs (63 atoms, 1 k-point, charged cell): 15 to 28 s each on 4 vCPUs, summing to 8.2 min.", "Together these used 2.3 vCPU-hours."]}}